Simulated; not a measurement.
{"material": "amorphous Si₆₁Ca₃₉ oxide", "family": "silicate glasses and oxynitrides", "design": {"base": "Si", "second": "Ca", "second_percent": 39, "third": null, "third_percent": 0, "fourth": null, "fourth_percent": 0, "nitrogen": 0}, "nominal_atomic_percent": {"Ca": 14.94, "O": 61.69, "Si": 23.37}, "method": "One cell of this glass, which learned potentials quenched from the melt and DFT then relaxed. One cell's values scatter about the glass's. Springs kept the hot anions from pairing. So fast a quench leaves more disorder than a real glass has, and the composition may really crystallise or unmix. VASP then calculated the cells in r²SCAN+rVV10 at one k-point, without spin. A cell counts as relaxed if no force is over 0.15 eV/Å. A learned potential proposes how the ions follow a strain or a field, and directions in which it slides are pinned. That can leave one cell's modulus a fifth too high. The moduli are Voigt's averages, an upper bound. Neighbours are counted within 1.32 times the cation's usual distance to its three nearest anions, and their means are over the cations. The mean bond length averages each kind of bond's median. The formation energy is from the elements' crystals and molecules, whose runs had their own cutoff and k-meshes, with no correction. The electrons' responses are plain r²SCAN's. The spectrum is of independent electrons on a finer mesh, with the empty bands raised by HSE06's shift. Tauc's line is fitted where α is 30,000 to 200,000 per cm, and no gap is given where it ends well below the cells' lowest transitions. The index is at 633 nm, from ε∞ in a finite field, with that spectrum's dispersion.", "check_against_measurements": {"summary": "Against measurements on dense films and bulk glasses of oxides and oxynitrides, this method's mean error, and its root-mean-square error in a change, were: density 1% low and 5% (45 cases); Young's modulus 18% low and 21% (29 cases); index 1% high and 3% (34 cases); dielectric constant κ 3% low and 37% (76 cases); Tauc gap 13% low and 23% (31 cases, and 1 with no value). Over amorphous materials of all sorts, they were 1% high and 2% for 50 bond lengths, and 1% high and 13% for 53 coordination numbers. No formation energy or thermal conductivity was compared.", "properties": {"density": {"bar": "met", "least_change_taken_as_resolved": "12%"}, "Young's modulus": {"bar": "missed, with an error in a change of 21% (23% among films), against a bar of 11% and 64% for predicting no change", "least_change_taken_as_resolved": "26%"}, "refractive index": {"bar": "missed, with an error in a change of 4.1% among films, against a bar of 3.5% and 19% for predicting no change", "least_change_taken_as_resolved": "7%"}, "dielectric constant κ": {"bar": "missed, with an error in a change of 37% (45% among films), against a bar of 15% and 90% for predicting no change", "least_change_taken_as_resolved": "57%"}, "Tauc gap": {"bar": "missed, with an error in a change of 23%, against a bar of 9% and 39% for predicting no change", "least_change_taken_as_resolved": "26%"}, "mean bond length": {"bar": "missed, with an error in a change of 2.7% among films, against a bar of 2% and 22% for predicting no change", "least_change_taken_as_resolved": "4%"}, "mean coordination number": {"bar": "missed, with an error in a change of 13% (15% among films), against a bar of 10% and 69% for predicting no change", "least_change_taken_as_resolved": "17%"}}}, "atoms_in_the_cell": {"Ca": 15, "O": 63, "Si": 24}, "density_g_per_cm3": 2.656, "youngs_modulus_gpa": 69.804, "mean_coordination": 4.667, "mean_bond_length_angstrom": 1.966, "formation_energy_ev_per_atom": -3.134, "bulk_modulus_gpa": 59.735, "shear_modulus_gpa": 26.74, "failures": [], "structure_from_the_learned_potential": {"cubic_cell_side_angstrom": 11.283, "positions_angstrom": {"Ca": [[6.887, 3.929, 10.047], [2.672, 8.899, 9.551], [4.592, 7.487, 2.375], [9.405, 1.656, 0.878], [8.586, 9.7, 6.093], [4.236, 8.891, 5.784], [2.737, 5.758, 11.185], [10.666, 10.48, 2.973], [10.496, 10.733, 9.303], [2.699, 3.017, 8.212], [11.229, 7.777, 0.959], [10.264, 6.442, 5.177], [8.296, 7.259, 10.184], [2.67, 10.296, 3.1], [5.271, 4.801, 4.937]], "O": [[8.314, 2.186, 6.278], [8.693, 0.534, 10.372], [10.157, 8.392, 9.429], [6.369, 10.93, 9.123], [6.78, 9.479, 0.513], [6.324, 0.81, 3.997], [4.078, 10.967, 4.88], [4.737, 5.603, 1.189], [10.734, 3.513, 9.128], [5.396, 0.496, 0.688], [9.235, 4.68, 2.468], [9.817, 4.416, 6.781], [6.304, 3.761, 6.919], [8.668, 10.964, 7.933], [4.967, 3.0, 0.825], [4.264, 9.531, 7.943], [2.978, 1.275, 11.178], [6.462, 9.145, 5.424], [1.819, 3.858, 10.188], [3.96, 7.042, 9.8], [8.284, 4.193, 4.707], [10.607, 2.787, 4.993], [4.349, 9.609, 1.75], [6.422, 6.083, 10.409], [3.558, 1.468, 2.425], [8.905, 11.225, 4.445], [1.905, 9.846, 5.951], [4.296, 2.289, 4.805], [7.281, 1.958, 8.622], [1.723, 2.751, 3.864], [0.83, 6.377, 4.105], [8.605, 5.165, 9.046], [9.626, 6.228, 0.383], [7.961, 11.157, 2.088], [2.098, 6.906, 1.767], [4.589, 9.771, 10.452], [5.85, 1.143, 6.513], [7.086, 8.633, 2.874], [0.36, 1.649, 10.817], [8.384, 7.481, 4.894], [6.302, 8.27, 9.077], [1.06, 8.29, 7.936], [2.108, 1.305, 6.986], [8.373, 3.651, 0.361], [0.775, 0.522, 4.736], [10.999, 6.061, 8.28], [10.655, 8.558, 5.897], [0.775, 8.791, 2.941], [10.828, 1.526, 2.675], [5.761, 6.854, 4.276], [0.125, 10.755, 7.165], [1.245, 11.12, 1.425], [1.355, 10.654, 10.11], [6.476, 4.204, 2.78], [4.737, 3.734, 9.068], [3.803, 4.479, 6.687], [1.104, 7.243, 10.291], [9.364, 9.117, 1.407], [3.922, 4.022, 3.057], [8.206, 2.216, 2.968], [10.925, 3.927, 0.508], [5.555, 6.056, 7.899], [3.059, 8.039, 3.956]], "Si": [[5.074, 4.25, 1.876], [5.278, 10.152, 0.591], [9.278, 3.334, 5.704], [7.85, 0.678, 3.519], [7.796, 0.404, 9.051], [8.041, 3.823, 3.128], [5.107, 0.857, 5.072], [9.979, 4.779, 8.394], [7.863, 9.523, 1.75], [1.37, 0.156, 6.247], [9.5, 4.713, 0.828], [5.01, 4.535, 7.724], [0.558, 9.204, 6.68], [4.205, 1.55, 0.91], [3.288, 2.602, 3.574], [0.374, 3.283, 10.482], [0.115, 7.446, 9.047], [6.946, 7.968, 4.425], [1.512, 0.463, 11.272], [6.895, 2.241, 7.07], [5.417, 9.658, 9.014], [0.296, 1.944, 3.989], [1.681, 7.438, 3.281], [5.478, 6.825, 9.369]]}}, "structure_relaxed_by_dft": {"cubic_cell_side_angstrom": 11.26, "positions_angstrom": {"Ca": [[6.884, 3.947, 10.038], [2.662, 8.887, 9.516], [4.558, 7.464, 2.366], [9.367, 1.652, 0.874], [8.577, 9.663, 6.087], [4.238, 8.865, 5.765], [2.72, 5.75, 11.159], [10.647, 10.454, 2.969], [10.467, 10.7, 9.286], [2.72, 2.979, 8.217], [11.221, 7.785, 0.957], [10.25, 6.417, 5.165], [8.274, 7.283, 10.188], [2.658, 10.264, 3.108], [5.262, 4.806, 4.923]], "O": [[8.289, 2.157, 6.251], [8.675, 0.507, 10.364], [10.13, 8.372, 9.369], [6.338, 10.935, 9.108], [6.77, 9.448, 0.496], [6.306, 0.813, 3.994], [4.054, 10.947, 4.872], [4.721, 5.599, 1.165], [10.694, 3.488, 9.125], [5.391, 0.488, 0.68], [9.235, 4.683, 2.481], [9.769, 4.393, 6.786], [6.296, 3.752, 6.895], [8.645, 10.945, 7.913], [4.955, 2.991, 0.814], [4.239, 9.534, 7.91], [2.965, 1.265, 11.155], [6.455, 9.136, 5.413], [1.823, 3.846, 10.165], [3.946, 7.032, 9.767], [8.25, 4.185, 4.705], [10.582, 2.787, 4.984], [4.337, 9.589, 1.751], [6.416, 6.096, 10.389], [3.552, 1.463, 2.421], [8.89, 11.191, 4.438], [1.907, 9.818, 5.917], [4.287, 2.294, 4.799], [7.278, 1.965, 8.615], [1.713, 2.757, 3.845], [0.869, 6.345, 4.151], [8.587, 5.178, 9.052], [9.616, 6.233, 0.388], [7.937, 11.142, 2.079], [2.093, 6.892, 1.772], [4.572, 9.742, 10.425], [5.823, 1.134, 6.518], [7.084, 8.628, 2.864], [0.354, 1.637, 10.809], [8.368, 7.454, 4.875], [6.284, 8.268, 9.031], [1.073, 8.253, 7.905], [2.14, 1.293, 6.954], [8.357, 3.655, 0.384], [0.774, 0.524, 4.718], [10.993, 6.025, 8.265], [10.626, 8.532, 5.885], [0.753, 8.752, 2.96], [10.797, 1.522, 2.657], [5.739, 6.852, 4.257], [0.139, 10.728, 7.151], [1.244, 11.079, 1.439], [1.34, 10.617, 10.097], [6.466, 4.212, 2.759], [4.751, 3.719, 9.058], [3.789, 4.457, 6.68], [1.099, 7.237, 10.273], [9.357, 9.114, 1.385], [3.915, 4.022, 3.038], [8.188, 2.215, 2.971], [10.915, 3.925, 0.517], [5.552, 6.044, 7.874], [3.057, 8.034, 3.951]], "Si": [[5.065, 4.249, 1.855], [5.266, 10.12, 0.584], [9.246, 3.321, 5.694], [7.832, 0.678, 3.518], [7.777, 0.408, 9.04], [8.026, 3.824, 3.12], [5.088, 0.857, 5.07], [9.951, 4.763, 8.388], [7.852, 9.512, 1.736], [1.381, 0.151, 6.223], [9.495, 4.717, 0.841], [5.007, 4.521, 7.707], [0.566, 9.172, 6.656], [4.198, 1.539, 0.906], [3.28, 2.605, 3.564], [0.376, 3.268, 10.467], [0.119, 7.419, 9.015], [6.934, 7.958, 4.407], [1.501, 0.452, 0.001], [6.879, 2.231, 7.059], [5.397, 9.656, 8.981], [0.289, 1.946, 3.972], [1.679, 7.411, 3.294], [5.468, 6.822, 9.338]]}}, "run_times": ["melt and quench on the learned potential PET-MAD-S 1.6 (with VASP's single points, to correct its pressure), 6 runs (99 to 102 atoms): 5,402 to 8,675 s each on 4 vCPUs (AMD EPYC).", "r²SCAN+rVV10 relaxation in VASP, 6 runs (99 to 102 atoms): 236 to 1,159 s each on 16 vCPUs (AMD EPYC, Intel Xeon).", "r²SCAN response to a field in VASP, 4 runs (99 to 102 atoms): 1,653 to 2,050 s each on 16 vCPUs (AMD EPYC).", "r²SCAN+rVV10 force constants in VASP, 4 runs (99 to 102 atoms): 532 to 876 s each on 16 vCPUs (AMD EPYC).", "r²SCAN+rVV10 elastic constants in VASP, 5 runs (99 to 102 atoms): 711 to 1,221 s each on 16 vCPUs (AMD EPYC, Intel Xeon).", "HSE06 levels in VASP, 4 runs (99 to 102 atoms): 136 to 216 s each on 16 vCPUs (AMD EPYC, Intel Xeon).", "r²SCAN optical spectrum in VASP, 4 runs (99 to 102 atoms): 484 to 942 s each on 16 vCPUs (AMD EPYC, Intel Xeon).", "r²SCAN+rVV10 elastic constants in VASP, with no result: 933 s on 16 vCPUs (AMD EPYC)."]}